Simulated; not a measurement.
{"series": "A film of polar (Pca2₁) ZrO₂ (001), 8 cation planes thick, at the polar bulk's lattice, between two like electrodes, with 1/2 O removed and 1/2 F added for each outermost cation at the top face", "what_changes": "both electrodes", "about": "These values are gathered from the members' own records, and the series may have further members that aren't given here. A pair of members is compared in the methods that have both. The methods disagree on it if two put it in opposite orders, each by more than any stated margin, and it's otherwise too close to tell if one is within that margin. Signs are counted likewise. A percentage is null where the mean size is within the margin. Agreement between methods doesn't show that they're right.", "quantities": [{"quantity": "the electron barrier at the top electrode, with the polarisation pointing towards it, with HSE06's band edges, in eV", "methods_and_checks": ["Each is a shorted, periodic stack at 0 K, relaxed in r²SCAN+rVV10 in VASP from one domain, with interfaces that the learned potential PET-MAD proposed. The other methods are single points on that structure. The electrodes are strained onto the film, by amounts and in cells that can differ between members. An alloy is one ordered arrangement. A stack with an electrode of pure Fe, Co or Ni has collinear spin, and any other has no spin, even if it's magnetic. A barrier is the distance from the Fermi level to the film's band edge, extrapolated to its outermost cations along the straight line of the electrostatic potential at its middle's atoms, whose slope is the field. In a polar (001) fluorite that line is fitted with a tail from each face, which falls to 31% a plane, so its field is the one that the middle would have without the faces' distortions. The values with HSE06's edges are r²SCAN+rVV10's, moved by HSE06's shift of the edge in the film's bulk, so for one bulk their changes are r²SCAN+rVV10's own. These ideal interfaces miss our marks against measured ones, which are rough, oxidised and full of defects. Our 52 barriers with HSE06's edges are a mean of 0.6 eV (28%) off, counting three that we couldn't calculate as wholly wrong, and their changes between electrodes 0.47 eV (94%), with 71% of signs right. In GaN the Fermi level always came out too near the valence band, by up to 1.2 eV. In our own tests, HSE06 in the whole stack differed from its edges alone by a mean of 0.15 eV, and by up to 0.7 (25%). An electrode twice as thick moved two stacks' barriers by up to 0.07 eV (3%), and Quantum ESPRESSO matched VASP's PBEsol barriers to a mean of 0.01 eV (under 1%). Faces of nearly the same energy can have very different barriers, and the search can miss a lower one. Between HfO₂, Hf₀.₅Zr₀.₅O₂ and ZrO₂ on one electrode, beyond the usual shift between those films, 30% of the barriers differed by over 0.25 eV (14% of their mean), and the worst by 2.5 eV, which can reverse the change on switching. So such a difference may come from the face that was found, and not from the film or electrode."], "members": [{"member": "Mo(110)", "note": "Its cell has 80 Å², with an electrode strained by up to 3%. The film is reconstructed at the face that the polarisation points towards, which can move a barrier by several tenths of an eV.", "HSE06's edges on r²SCAN+rVV10's line-up": 2.04}, {"member": "Ti-ended TiN(111)", "note": "Its cell has 80 Å², with an electrode strained by up to 2%. The film is reconstructed at the face that the polarisation points towards, which can move a barrier by several tenths of an eV. It has doubts on carriers that may spill into the film in r²SCAN+rVV10 and a barrier that electrons in the film probably pin.", "HSE06's edges on r²SCAN+rVV10's line-up": 1.09}, {"member": "W(110)", "note": "Its cell has 80 Å², with an electrode strained by up to 3%.", "HSE06's edges on r²SCAN+rVV10's line-up": 1.95}]}, {"quantity": "the electron barrier at the top electrode, with the polarisation pointing towards it, in eV", "methods_and_checks": ["Each is a shorted, periodic stack at 0 K, relaxed in r²SCAN+rVV10 in VASP from one domain, with interfaces that the learned potential PET-MAD proposed. The other methods are single points on that structure. The electrodes are strained onto the film, by amounts and in cells that can differ between members. An alloy is one ordered arrangement. A stack with an electrode of pure Fe, Co or Ni has collinear spin, and any other has no spin, even if it's magnetic. A barrier is the distance from the Fermi level to the film's band edge, extrapolated to its outermost cations along the straight line of the electrostatic potential at its middle's atoms, whose slope is the field. In a polar (001) fluorite that line is fitted with a tail from each face, which falls to 31% a plane, so its field is the one that the middle would have without the faces' distortions. These ideal interfaces miss our marks against measured ones, which are rough, oxidised and full of defects. Our 52 barriers with HSE06's edges are a mean of 0.6 eV (28%) off, counting three that we couldn't calculate as wholly wrong, and their changes between electrodes 0.47 eV (94%), with 71% of signs right. In GaN the Fermi level always came out too near the valence band, by up to 1.2 eV. In our own tests, HSE06 in the whole stack differed from its edges alone by a mean of 0.15 eV, and by up to 0.7 (25%). An electrode twice as thick moved two stacks' barriers by up to 0.07 eV (3%), and Quantum ESPRESSO matched VASP's PBEsol barriers to a mean of 0.01 eV (under 1%). Faces of nearly the same energy can have very different barriers, and the search can miss a lower one. Between HfO₂, Hf₀.₅Zr₀.₅O₂ and ZrO₂ on one electrode, beyond the usual shift between those films, 30% of the barriers differed by over 0.25 eV (14% of their mean), and the worst by 2.5 eV, which can reverse the change on switching. So such a difference may come from the face that was found, and not from the film or electrode."], "members": [{"member": "Mo(110)", "note": "Its cell has 80 Å², with an electrode strained by up to 3%. The film is reconstructed at the face that the polarisation points towards, which can move a barrier by several tenths of an eV.", "r²SCAN+rVV10": 1.63, "PBEsol": 1.37, "LDA": 1.33, "RPBE": 1.44, "TASK": 1.95}, {"member": "Ti-ended TiN(111)", "note": "Its cell has 80 Å², with an electrode strained by up to 2%. The film is reconstructed at the face that the polarisation points towards, which can move a barrier by several tenths of an eV. It has doubts on carriers that may spill into the film in r²SCAN+rVV10 and a barrier that electrons in the film probably pin.", "r²SCAN+rVV10": 0.68, "PBEsol": 0.6, "LDA": 0.57, "RPBE": 0.62, "TASK": 0.81}, {"member": "W(110)", "note": "Its cell has 80 Å², with an electrode strained by up to 3%.", "r²SCAN+rVV10": 1.54, "PBEsol": 1.27, "LDA": 1.22, "RPBE": 1.35, "TASK": 1.86}], "agreement": {"margin": 0.05, "all methods": {"on_each_member's_sign": {"agree": 3, "disagree": 0}, "on_each_pair's_order": {"agree": 3, "disagree": 0}}, "PBEsol against r²SCAN+rVV10": {"on_each_member's_sign": {"agree": 3, "disagree": 0}, "on_each_pair's_order": {"agree": 3, "disagree": 0}, "mean_difference": -0.203, "mean_absolute_difference_as_percent_of_the_mean_size": 15.8, "mean_absolute_difference_in_changes_between_members_as_percent_of_their_mean_size": 20.0}, "LDA against r²SCAN+rVV10": {"on_each_member's_sign": {"agree": 3, "disagree": 0}, "on_each_pair's_order": {"agree": 3, "disagree": 0}, "mean_difference": -0.243, "mean_absolute_difference_as_percent_of_the_mean_size": 19.0, "mean_absolute_difference_in_changes_between_members_as_percent_of_their_mean_size": 22.1}, "RPBE against r²SCAN+rVV10": {"on_each_member's_sign": {"agree": 3, "disagree": 0}, "on_each_pair's_order": {"agree": 3, "disagree": 0}, "mean_difference": -0.147, "mean_absolute_difference_as_percent_of_the_mean_size": 11.4, "mean_absolute_difference_in_changes_between_members_as_percent_of_their_mean_size": 13.7}, "TASK against r²SCAN+rVV10": {"on_each_member's_sign": {"agree": 3, "disagree": 0}, "on_each_pair's_order": {"agree": 3, "disagree": 0}, "mean_difference": 0.257, "mean_absolute_difference_as_percent_of_the_mean_size": 20.0, "mean_absolute_difference_in_changes_between_members_as_percent_of_their_mean_size": 20.0}}}, {"quantity": "the electron barrier at the top electrode, with the polarisation pointing away from it, with HSE06's band edges, in eV", "methods_and_checks": ["Each is a shorted, periodic stack at 0 K, relaxed in r²SCAN+rVV10 in VASP from one domain, with interfaces that the learned potential PET-MAD proposed. The other methods are single points on that structure. The electrodes are strained onto the film, by amounts and in cells that can differ between members. An alloy is one ordered arrangement. A stack with an electrode of pure Fe, Co or Ni has collinear spin, and any other has no spin, even if it's magnetic. A barrier is the distance from the Fermi level to the film's band edge, extrapolated to its outermost cations along the straight line of the electrostatic potential at its middle's atoms, whose slope is the field. In a polar (001) fluorite that line is fitted with a tail from each face, which falls to 31% a plane, so its field is the one that the middle would have without the faces' distortions. The values with HSE06's edges are r²SCAN+rVV10's, moved by HSE06's shift of the edge in the film's bulk, so for one bulk their changes are r²SCAN+rVV10's own. These ideal interfaces miss our marks against measured ones, which are rough, oxidised and full of defects. Our 52 barriers with HSE06's edges are a mean of 0.6 eV (28%) off, counting three that we couldn't calculate as wholly wrong, and their changes between electrodes 0.47 eV (94%), with 71% of signs right. In GaN the Fermi level always came out too near the valence band, by up to 1.2 eV. In our own tests, HSE06 in the whole stack differed from its edges alone by a mean of 0.15 eV, and by up to 0.7 (25%). An electrode twice as thick moved two stacks' barriers by up to 0.07 eV (3%), and Quantum ESPRESSO matched VASP's PBEsol barriers to a mean of 0.01 eV (under 1%). Faces of nearly the same energy can have very different barriers, and the search can miss a lower one. Between HfO₂, Hf₀.₅Zr₀.₅O₂ and ZrO₂ on one electrode, beyond the usual shift between those films, 30% of the barriers differed by over 0.25 eV (14% of their mean), and the worst by 2.5 eV, which can reverse the change on switching. So such a difference may come from the face that was found, and not from the film or electrode."], "members": [{"member": "Mo(110)", "note": "Its cell has 80 Å², with an electrode strained by up to 3%. The film is reconstructed at the face that the polarisation points towards, which can move a barrier by several tenths of an eV.", "HSE06's edges on r²SCAN+rVV10's line-up": 1.8}, {"member": "Ti-ended TiN(111)", "note": "Its cell has 80 Å², with an electrode strained by up to 2%. The film is reconstructed at the face that the polarisation points towards, which can move a barrier by several tenths of an eV. It has doubts on carriers that may spill into the film in r²SCAN+rVV10 and a barrier that electrons in the film probably pin.", "HSE06's edges on r²SCAN+rVV10's line-up": 1.18}, {"member": "W(110)", "note": "Its cell has 80 Å², with an electrode strained by up to 3%.", "HSE06's edges on r²SCAN+rVV10's line-up": 1.81}]}, {"quantity": "the electron barrier at the top electrode, with the polarisation pointing away from it, in eV", "methods_and_checks": ["Each is a shorted, periodic stack at 0 K, relaxed in r²SCAN+rVV10 in VASP from one domain, with interfaces that the learned potential PET-MAD proposed. The other methods are single points on that structure. The electrodes are strained onto the film, by amounts and in cells that can differ between members. An alloy is one ordered arrangement. A stack with an electrode of pure Fe, Co or Ni has collinear spin, and any other has no spin, even if it's magnetic. A barrier is the distance from the Fermi level to the film's band edge, extrapolated to its outermost cations along the straight line of the electrostatic potential at its middle's atoms, whose slope is the field. In a polar (001) fluorite that line is fitted with a tail from each face, which falls to 31% a plane, so its field is the one that the middle would have without the faces' distortions. These ideal interfaces miss our marks against measured ones, which are rough, oxidised and full of defects. Our 52 barriers with HSE06's edges are a mean of 0.6 eV (28%) off, counting three that we couldn't calculate as wholly wrong, and their changes between electrodes 0.47 eV (94%), with 71% of signs right. In GaN the Fermi level always came out too near the valence band, by up to 1.2 eV. In our own tests, HSE06 in the whole stack differed from its edges alone by a mean of 0.15 eV, and by up to 0.7 (25%). An electrode twice as thick moved two stacks' barriers by up to 0.07 eV (3%), and Quantum ESPRESSO matched VASP's PBEsol barriers to a mean of 0.01 eV (under 1%). Faces of nearly the same energy can have very different barriers, and the search can miss a lower one. Between HfO₂, Hf₀.₅Zr₀.₅O₂ and ZrO₂ on one electrode, beyond the usual shift between those films, 30% of the barriers differed by over 0.25 eV (14% of their mean), and the worst by 2.5 eV, which can reverse the change on switching. So such a difference may come from the face that was found, and not from the film or electrode."], "members": [{"member": "Mo(110)", "note": "Its cell has 80 Å², with an electrode strained by up to 3%. The film is reconstructed at the face that the polarisation points towards, which can move a barrier by several tenths of an eV.", "r²SCAN+rVV10": 1.39, "PBEsol": 1.17, "LDA": 1.13, "RPBE": 1.22, "TASK": 1.65}, {"member": "Ti-ended TiN(111)", "note": "Its cell has 80 Å², with an electrode strained by up to 2%. The film is reconstructed at the face that the polarisation points towards, which can move a barrier by several tenths of an eV. It has doubts on carriers that may spill into the film in r²SCAN+rVV10 and a barrier that electrons in the film probably pin.", "r²SCAN+rVV10": 0.77, "PBEsol": 0.63, "LDA": 0.61, "RPBE": 0.66, "TASK": 0.93}, {"member": "W(110)", "note": "Its cell has 80 Å², with an electrode strained by up to 3%.", "r²SCAN+rVV10": 1.41, "PBEsol": 1.15, "LDA": 1.1, "RPBE": 1.2, "TASK": 1.7}], "agreement": {"margin": 0.05, "all methods": {"on_each_member's_sign": {"agree": 3, "disagree": 0}, "on_each_pair's_order": {"agree": 2, "disagree": 0, "too_close_to_tell": 1}}, "PBEsol against r²SCAN+rVV10": {"on_each_member's_sign": {"agree": 3, "disagree": 0}, "on_each_pair's_order": {"agree": 2, "disagree": 0, "too_close_to_tell": 1}, "mean_difference": -0.207, "mean_absolute_difference_as_percent_of_the_mean_size": 17.4, "mean_absolute_difference_in_changes_between_members_as_percent_of_their_mean_size": 18.8}, "LDA against r²SCAN+rVV10": {"on_each_member's_sign": {"agree": 3, "disagree": 0}, "on_each_pair's_order": {"agree": 2, "disagree": 0, "too_close_to_tell": 1}, "mean_difference": -0.243, "mean_absolute_difference_as_percent_of_the_mean_size": 20.4, "mean_absolute_difference_in_changes_between_members_as_percent_of_their_mean_size": 23.4}, "RPBE against r²SCAN+rVV10": {"on_each_member's_sign": {"agree": 3, "disagree": 0}, "on_each_pair's_order": {"agree": 2, "disagree": 0, "too_close_to_tell": 1}, "mean_difference": -0.163, "mean_absolute_difference_as_percent_of_the_mean_size": 13.7, "mean_absolute_difference_in_changes_between_members_as_percent_of_their_mean_size": 15.6}, "TASK against r²SCAN+rVV10": {"on_each_member's_sign": {"agree": 3, "disagree": 0}, "on_each_pair's_order": {"agree": 2, "disagree": 0, "too_close_to_tell": 1}, "mean_difference": 0.237, "mean_absolute_difference_as_percent_of_the_mean_size": 19.9, "mean_absolute_difference_in_changes_between_members_as_percent_of_their_mean_size": 20.3}}}, {"quantity": "the upward polarisation in the film's middle, as a share of the bulk's at the same strain, after relaxing from the upward state", "methods_and_checks": ["Each is a shorted, periodic stack at 0 K, relaxed in r²SCAN+rVV10 in VASP from one domain, with interfaces that the learned potential PET-MAD proposed. The other methods are single points on that structure. The electrodes are strained onto the film, by amounts and in cells that can differ between members. An alloy is one ordered arrangement. A stack with an electrode of pure Fe, Co or Ni has collinear spin, and any other has no spin, even if it's magnetic. The barriers' changes on switching also miss our mark. Eight are a mean of 0.7 eV (130%) from measured ones, which is worse than guessing no change. SrRuO₃'s screening length on BaTiO₃ is 2.1 and 3.4 times two measured ones. An electrode twice as thick moved two stacks' changes by 0.05 eV (14 and 10%). Faces of nearly the same energy can have very different barriers, and the search can miss a lower one. Between HfO₂, Hf₀.₅Zr₀.₅O₂ and ZrO₂ on one electrode, beyond the usual shift between those films, 30% of the barriers differed by over 0.25 eV (14% of their mean), and the worst by 2.5 eV, which can reverse the change on switching. So such a difference may come from the face that was found, and not from the film or electrode."], "members": [{"member": "Mo(110)", "note": "Its cell has 80 Å², with an electrode strained by up to 3%. The film is reconstructed at the face that the polarisation points towards, which can move a barrier by several tenths of an eV.", "r²SCAN+rVV10": 1.03}, {"member": "Ti-ended TiN(111)", "note": "Its cell has 80 Å², with an electrode strained by up to 2%. The film is reconstructed at the face that the polarisation points towards, which can move a barrier by several tenths of an eV. It has doubts on carriers that may spill into the film in r²SCAN+rVV10 and a barrier that electrons in the film probably pin.", "r²SCAN+rVV10": 0.94}, {"member": "W(110)", "note": "Its cell has 80 Å², with an electrode strained by up to 3%.", "r²SCAN+rVV10": 0.98}]}, {"quantity": "the downward polarisation in the film's middle, as a share of the bulk's at the same strain, after relaxing from the downward state", "methods_and_checks": ["Each is a shorted, periodic stack at 0 K, relaxed in r²SCAN+rVV10 in VASP from one domain, with interfaces that the learned potential PET-MAD proposed. The other methods are single points on that structure. The electrodes are strained onto the film, by amounts and in cells that can differ between members. An alloy is one ordered arrangement. A stack with an electrode of pure Fe, Co or Ni has collinear spin, and any other has no spin, even if it's magnetic. The barriers' changes on switching also miss our mark. Eight are a mean of 0.7 eV (130%) from measured ones, which is worse than guessing no change. SrRuO₃'s screening length on BaTiO₃ is 2.1 and 3.4 times two measured ones. An electrode twice as thick moved two stacks' changes by 0.05 eV (14 and 10%). Faces of nearly the same energy can have very different barriers, and the search can miss a lower one. Between HfO₂, Hf₀.₅Zr₀.₅O₂ and ZrO₂ on one electrode, beyond the usual shift between those films, 30% of the barriers differed by over 0.25 eV (14% of their mean), and the worst by 2.5 eV, which can reverse the change on switching. So such a difference may come from the face that was found, and not from the film or electrode."], "members": [{"member": "Mo(110)", "note": "Its cell has 80 Å², with an electrode strained by up to 3%. The film is reconstructed at the face that the polarisation points towards, which can move a barrier by several tenths of an eV.", "r²SCAN+rVV10": 0.99}, {"member": "Ti-ended TiN(111)", "note": "Its cell has 80 Å², with an electrode strained by up to 2%. The film is reconstructed at the face that the polarisation points towards, which can move a barrier by several tenths of an eV. It has doubts on carriers that may spill into the film in r²SCAN+rVV10 and a barrier that electrons in the film probably pin.", "r²SCAN+rVV10": 0.88}, {"member": "W(110)", "note": "Its cell has 80 Å², with an electrode strained by up to 3%.", "r²SCAN+rVV10": 1.08}]}, {"quantity": "the top electrode's electron barrier with the polarisation pointing away from it, less that with it pointing towards it, in eV", "methods_and_checks": ["Each is a shorted, periodic stack at 0 K, relaxed in r²SCAN+rVV10 in VASP from one domain, with interfaces that the learned potential PET-MAD proposed. The other methods are single points on that structure. The electrodes are strained onto the film, by amounts and in cells that can differ between members. An alloy is one ordered arrangement. A stack with an electrode of pure Fe, Co or Ni has collinear spin, and any other has no spin, even if it's magnetic. A barrier is the distance from the Fermi level to the film's band edge, extrapolated to its outermost cations along the straight line of the electrostatic potential at its middle's atoms, whose slope is the field. In a polar (001) fluorite that line is fitted with a tail from each face, which falls to 31% a plane, so its field is the one that the middle would have without the faces' distortions. A cubic electrode on a perovskite starts from one registry in both polarities, and otherwise each polarity has its own lowest interfaces. A change in their bonding can outweigh the imperfect screening, and reverse the sign. The barriers' changes on switching also miss our mark. Eight are a mean of 0.7 eV (130%) from measured ones, which is worse than guessing no change. SrRuO₃'s screening length on BaTiO₃ is 2.1 and 3.4 times two measured ones. An electrode twice as thick moved two stacks' changes by 0.05 eV (14 and 10%). Faces of nearly the same energy can have very different barriers, and the search can miss a lower one. Between HfO₂, Hf₀.₅Zr₀.₅O₂ and ZrO₂ on one electrode, beyond the usual shift between those films, 30% of the barriers differed by over 0.25 eV (14% of their mean), and the worst by 2.5 eV, which can reverse the change on switching. So such a difference may come from the face that was found, and not from the film or electrode."], "members": [{"member": "Mo(110)", "note": "Its cell has 80 Å², with an electrode strained by up to 3%. The film is reconstructed at the face that the polarisation points towards, which can move a barrier by several tenths of an eV.", "r²SCAN+rVV10": -0.24, "PBEsol": -0.2, "LDA": -0.19, "RPBE": -0.22, "TASK": -0.3}, {"member": "Ti-ended TiN(111)", "note": "Its cell has 80 Å², with an electrode strained by up to 2%. The film is reconstructed at the face that the polarisation points towards, which can move a barrier by several tenths of an eV. It has doubts on carriers that may spill into the film in r²SCAN+rVV10 and a barrier that electrons in the film probably pin.", "r²SCAN+rVV10": 0.08, "PBEsol": 0.04, "LDA": 0.03, "RPBE": 0.05, "TASK": 0.12}, {"member": "W(110)", "note": "Its cell has 80 Å², with an electrode strained by up to 3%.", "r²SCAN+rVV10": -0.14, "PBEsol": -0.13, "LDA": -0.12, "RPBE": -0.14, "TASK": -0.17}], "agreement": {"margin": 0.05, "all methods": {"on_each_member's_sign": {"agree": 2, "disagree": 0, "too_close_to_tell": 1}, "on_each_pair's_order": {"agree": 3, "disagree": 0}}, "PBEsol against r²SCAN+rVV10": {"on_each_member's_sign": {"agree": 2, "disagree": 0, "too_close_to_tell": 1}, "on_each_pair's_order": {"agree": 3, "disagree": 0}, "mean_difference": 0.00333, "mean_absolute_difference_as_percent_of_the_mean_size": 19.6, "mean_absolute_difference_in_changes_between_members_as_percent_of_their_mean_size": 25.0}, "LDA against r²SCAN+rVV10": {"on_each_member's_sign": {"agree": 2, "disagree": 0, "too_close_to_tell": 1}, "on_each_pair's_order": {"agree": 3, "disagree": 0}, "mean_difference": 0.00667, "mean_absolute_difference_as_percent_of_the_mean_size": 26.1, "mean_absolute_difference_in_changes_between_members_as_percent_of_their_mean_size": 31.2}, "RPBE against r²SCAN+rVV10": {"on_each_member's_sign": {"agree": 2, "disagree": 0, "too_close_to_tell": 1}, "on_each_pair's_order": {"agree": 3, "disagree": 0}, "mean_difference": -0.00333, "mean_absolute_difference_as_percent_of_the_mean_size": 10.9, "mean_absolute_difference_in_changes_between_members_as_percent_of_their_mean_size": 15.6}, "TASK against r²SCAN+rVV10": {"on_each_member's_sign": {"agree": 3, "disagree": 0}, "on_each_pair's_order": {"agree": 3, "disagree": 0}, "mean_difference": -0.0167, "mean_absolute_difference_as_percent_of_the_mean_size": 28.3, "mean_absolute_difference_in_changes_between_members_as_percent_of_their_mean_size": 31.2}}}, {"quantity": "the top electrode's effective screening length, in Å", "methods_and_checks": ["Each is a shorted, periodic stack at 0 K, relaxed in r²SCAN+rVV10 in VASP from one domain, with interfaces that the learned potential PET-MAD proposed. The other methods are single points on that structure. The electrodes are strained onto the film, by amounts and in cells that can differ between members. An alloy is one ordered arrangement. A stack with an electrode of pure Fe, Co or Ni has collinear spin, and any other has no spin, even if it's magnetic. A barrier is the distance from the Fermi level to the film's band edge, extrapolated to its outermost cations along the straight line of the electrostatic potential at its middle's atoms, whose slope is the field. In a polar (001) fluorite that line is fitted with a tail from each face, which falls to 31% a plane, so its field is the one that the middle would have without the faces' distortions. The effective screening length is ε₀ times the barrier's change on switching, over the displacement field's. A cubic electrode on a perovskite starts from one registry in both polarities, and otherwise each polarity has its own lowest interfaces. A change in their bonding can outweigh the imperfect screening, and reverse the sign. The barriers' changes on switching also miss our mark. Eight are a mean of 0.7 eV (130%) from measured ones, which is worse than guessing no change. SrRuO₃'s screening length on BaTiO₃ is 2.1 and 3.4 times two measured ones. An electrode twice as thick moved two stacks' changes by 0.05 eV (14 and 10%). Faces of nearly the same energy can have very different barriers, and the search can miss a lower one. Between HfO₂, Hf₀.₅Zr₀.₅O₂ and ZrO₂ on one electrode, beyond the usual shift between those films, 30% of the barriers differed by over 0.25 eV (14% of their mean), and the worst by 2.5 eV, which can reverse the change on switching. So such a difference may come from the face that was found, and not from the film or electrode."], "members": [{"member": "Mo(110)", "note": "Its cell has 80 Å², with an electrode strained by up to 3%. The film is reconstructed at the face that the polarisation points towards, which can move a barrier by several tenths of an eV.", "r²SCAN+rVV10": -0.019}, {"member": "Ti-ended TiN(111)", "note": "Its cell has 80 Å², with an electrode strained by up to 2%. The film is reconstructed at the face that the polarisation points towards, which can move a barrier by several tenths of an eV. It has doubts on carriers that may spill into the film in r²SCAN+rVV10 and a barrier that electrons in the film probably pin.", "r²SCAN+rVV10": 0.008}, {"member": "W(110)", "note": "Its cell has 80 Å², with an electrode strained by up to 3%.", "r²SCAN+rVV10": -0.011}]}, {"quantity": "the built-in voltage, as the top's electron barrier less the bottom's at no displacement field, in V", "methods_and_checks": ["Each is a shorted, periodic stack at 0 K, relaxed in r²SCAN+rVV10 in VASP from one domain, with interfaces that the learned potential PET-MAD proposed. The other methods are single points on that structure. The electrodes are strained onto the film, by amounts and in cells that can differ between members. An alloy is one ordered arrangement. A stack with an electrode of pure Fe, Co or Ni has collinear spin, and any other has no spin, even if it's magnetic. A barrier is the distance from the Fermi level to the film's band edge, extrapolated to its outermost cations along the straight line of the electrostatic potential at its middle's atoms, whose slope is the field. In a polar (001) fluorite that line is fitted with a tail from each face, which falls to 31% a plane, so its field is the one that the middle would have without the faces' distortions. The four built-in voltages that we checked against measurements were a mean of 1.3 V (about 190%) off, and two had the wrong sign. Faces of nearly the same energy can have very different barriers, and the search can miss a lower one. Between HfO₂, Hf₀.₅Zr₀.₅O₂ and ZrO₂ on one electrode, beyond the usual shift between those films, 30% of the barriers differed by over 0.25 eV (14% of their mean), and the worst by 2.5 eV, which can reverse the change on switching. So such a difference may come from the face that was found, and not from the film or electrode."], "members": [{"member": "Mo(110)", "note": "Its cell has 80 Å², with an electrode strained by up to 3%. The film is reconstructed at the face that the polarisation points towards, which can move a barrier by several tenths of an eV.", "r²SCAN+rVV10": 0.06, "PBEsol": 0.05, "LDA": 0.06, "RPBE": 0.06, "TASK": 0.06}, {"member": "Ti-ended TiN(111)", "note": "Its cell has 80 Å², with an electrode strained by up to 2%. The film is reconstructed at the face that the polarisation points towards, which can move a barrier by several tenths of an eV. It has doubts on carriers that may spill into the film in r²SCAN+rVV10 and a barrier that electrons in the film probably pin.", "r²SCAN+rVV10": 0.18, "PBEsol": 0.13, "LDA": 0.12, "RPBE": 0.17, "TASK": 0.3}, {"member": "W(110)", "note": "Its cell has 80 Å², with an electrode strained by up to 3%.", "r²SCAN+rVV10": -0.26, "PBEsol": -0.25, "LDA": -0.25, "RPBE": -0.24, "TASK": -0.27}], "agreement": {"margin": 0.05, "all methods": {"on_each_member's_sign": {"agree": 2, "disagree": 0, "too_close_to_tell": 1}, "on_each_pair's_order": {"agree": 3, "disagree": 0}}, "PBEsol against r²SCAN+rVV10": {"on_each_member's_sign": {"agree": 2, "disagree": 0, "too_close_to_tell": 1}, "on_each_pair's_order": {"agree": 3, "disagree": 0}, "mean_difference": -0.0167, "mean_absolute_difference_as_percent_of_the_mean_size": 14.0, "mean_absolute_difference_in_changes_between_members_as_percent_of_their_mean_size": 13.6}, "LDA against r²SCAN+rVV10": {"on_each_member's_sign": {"agree": 3, "disagree": 0}, "on_each_pair's_order": {"agree": 3, "disagree": 0}, "mean_difference": -0.0167, "mean_absolute_difference_as_percent_of_the_mean_size": 14.0, "mean_absolute_difference_in_changes_between_members_as_percent_of_their_mean_size": 15.9}, "RPBE against r²SCAN+rVV10": {"on_each_member's_sign": {"agree": 3, "disagree": 0}, "on_each_pair's_order": {"agree": 3, "disagree": 0}, "mean_difference": 0.00333, "mean_absolute_difference_as_percent_of_the_mean_size": 6.0, "mean_absolute_difference_in_changes_between_members_as_percent_of_their_mean_size": 6.8}, "TASK against r²SCAN+rVV10": {"on_each_member's_sign": {"agree": 3, "disagree": 0}, "on_each_pair's_order": {"agree": 3, "disagree": 0}, "mean_difference": 0.0367, "mean_absolute_difference_as_percent_of_the_mean_size": 26.0, "mean_absolute_difference_in_changes_between_members_as_percent_of_their_mean_size": 29.5}}}, {"quantity": "the energy polarised upwards less downwards, in J/m²", "methods_and_checks": ["Each is a shorted, periodic stack at 0 K, relaxed in r²SCAN+rVV10 in VASP from one domain, with interfaces that the learned potential PET-MAD proposed. The other methods are single points on that structure. The electrodes are strained onto the film, by amounts and in cells that can differ between members. An alloy is one ordered arrangement. A stack with an electrode of pure Fe, Co or Ni has collinear spin, and any other has no spin, even if it's magnetic. These energies have no measured values to be checked against. Faces of nearly the same energy can have very different barriers, and the search can miss a lower one. Between HfO₂, Hf₀.₅Zr₀.₅O₂ and ZrO₂ on one electrode, beyond the usual shift between those films, 30% of the barriers differed by over 0.25 eV (14% of their mean), and the worst by 2.5 eV, which can reverse the change on switching. So such a difference may come from the face that was found, and not from the film or electrode."], "members": [{"member": "Mo(110)", "note": "Its cell has 80 Å², with an electrode strained by up to 3%. The film is reconstructed at the face that the polarisation points towards, which can move a barrier by several tenths of an eV.", "r²SCAN+rVV10": -0.16, "PBEsol": -0.15, "LDA": -0.15, "RPBE": -0.13}, {"member": "Ti-ended TiN(111)", "note": "Its cell has 80 Å², with an electrode strained by up to 2%. The film is reconstructed at the face that the polarisation points towards, which can move a barrier by several tenths of an eV. It has doubts on carriers that may spill into the film in r²SCAN+rVV10 and a barrier that electrons in the film probably pin.", "r²SCAN+rVV10": -0.26, "PBEsol": -0.22, "LDA": -0.16, "RPBE": -0.32}, {"member": "W(110)", "note": "Its cell has 80 Å², with an electrode strained by up to 3%.", "r²SCAN+rVV10": -0.08, "PBEsol": -0.08, "LDA": -0.1, "RPBE": 0.02}], "agreement": {"margin": 0.03, "all methods": {"on_each_member's_sign": {"agree": 2, "disagree": 0, "too_close_to_tell": 1}, "on_each_pair's_order": {"agree": 2, "disagree": 0, "too_close_to_tell": 1}}, "PBEsol against r²SCAN+rVV10": {"on_each_member's_sign": {"agree": 3, "disagree": 0}, "on_each_pair's_order": {"agree": 3, "disagree": 0}, "mean_difference": 0.0167, "mean_absolute_difference_as_percent_of_the_mean_size": 10.0, "mean_absolute_difference_in_changes_between_members_as_percent_of_their_mean_size": 22.2}, "LDA against r²SCAN+rVV10": {"on_each_member's_sign": {"agree": 3, "disagree": 0}, "on_each_pair's_order": {"agree": 2, "disagree": 0, "too_close_to_tell": 1}, "mean_difference": 0.03, "mean_absolute_difference_as_percent_of_the_mean_size": 26.0, "mean_absolute_difference_in_changes_between_members_as_percent_of_their_mean_size": 66.7}, "RPBE against r²SCAN+rVV10": {"on_each_member's_sign": {"agree": 2, "disagree": 0, "too_close_to_tell": 1}, "on_each_pair's_order": {"agree": 3, "disagree": 0}, "mean_difference": 0.0233, "mean_absolute_difference_as_percent_of_the_mean_size": 38.0, "mean_absolute_difference_in_changes_between_members_as_percent_of_their_mean_size": 88.9}}}, {"quantity": "the energy of the change, with the film polarised upwards, in eV for each atom or OH added, removed or replaced, against the gases' molecules", "methods_and_checks": ["Each is a shorted, periodic stack at 0 K, relaxed in r²SCAN+rVV10 in VASP from one domain, with interfaces that the learned potential PET-MAD proposed. The other methods are single points on that structure. The electrodes are strained onto the film, by amounts and in cells that can differ between members. An alloy is one ordered arrangement. A stack with an electrode of pure Fe, Co or Ni has collinear spin, and any other has no spin, even if it's magnetic. These energies have no measured values to be checked against. Faces of nearly the same energy can have very different barriers, and the search can miss a lower one. Between HfO₂, Hf₀.₅Zr₀.₅O₂ and ZrO₂ on one electrode, beyond the usual shift between those films, 30% of the barriers differed by over 0.25 eV (14% of their mean), and the worst by 2.5 eV, which can reverse the change on switching. So such a difference may come from the face that was found, and not from the film or electrode."], "members": [{"member": "Mo(110)", "note": "Its cell has 80 Å², with an electrode strained by up to 3%. The film is reconstructed at the face that the polarisation points towards, which can move a barrier by several tenths of an eV.", "r²SCAN+rVV10": 0.03, "PBEsol": 0.24, "LDA": 0.32, "RPBE": 0.07}, {"member": "Ti-ended TiN(111)", "note": "Its cell has 80 Å², with an electrode strained by up to 2%. The film is reconstructed at the face that the polarisation points towards, which can move a barrier by several tenths of an eV. It has doubts on carriers that may spill into the film in r²SCAN+rVV10 and a barrier that electrons in the film probably pin.", "r²SCAN+rVV10": 0.48, "PBEsol": 0.57, "LDA": 0.73, "RPBE": 0.3}, {"member": "W(110)", "note": "Its cell has 80 Å², with an electrode strained by up to 3%.", "r²SCAN+rVV10": 0.18, "PBEsol": 0.34, "LDA": 0.39, "RPBE": 0.26}], "agreement": {"margin": 0.05, "all methods": {"on_each_member's_sign": {"agree": 2, "disagree": 0, "too_close_to_tell": 1}, "on_each_pair's_order": {"agree": 2, "disagree": 0, "too_close_to_tell": 1}}, "PBEsol against r²SCAN+rVV10": {"on_each_member's_sign": {"agree": 2, "disagree": 0, "too_close_to_tell": 1}, "on_each_pair's_order": {"agree": 3, "disagree": 0}, "mean_difference": 0.153, "mean_absolute_difference_as_percent_of_the_mean_size": 66.7, "mean_absolute_difference_in_changes_between_members_as_percent_of_their_mean_size": 26.7}, "LDA against r²SCAN+rVV10": {"on_each_member's_sign": {"agree": 2, "disagree": 0, "too_close_to_tell": 1}, "on_each_pair's_order": {"agree": 3, "disagree": 0}, "mean_difference": 0.25, "mean_absolute_difference_as_percent_of_the_mean_size": 108.7, "mean_absolute_difference_in_changes_between_members_as_percent_of_their_mean_size": 17.8}, "RPBE against r²SCAN+rVV10": {"on_each_member's_sign": {"agree": 2, "disagree": 0, "too_close_to_tell": 1}, "on_each_pair's_order": {"agree": 2, "disagree": 0, "too_close_to_tell": 1}, "mean_difference": -0.02, "mean_absolute_difference_as_percent_of_the_mean_size": 43.5, "mean_absolute_difference_in_changes_between_members_as_percent_of_their_mean_size": 57.8}}}, {"quantity": "the energy of the change, with the film polarised downwards, in eV for each atom or OH added, removed or replaced, against the gases' molecules", "methods_and_checks": ["Each is a shorted, periodic stack at 0 K, relaxed in r²SCAN+rVV10 in VASP from one domain, with interfaces that the learned potential PET-MAD proposed. The other methods are single points on that structure. The electrodes are strained onto the film, by amounts and in cells that can differ between members. An alloy is one ordered arrangement. A stack with an electrode of pure Fe, Co or Ni has collinear spin, and any other has no spin, even if it's magnetic. These energies have no measured values to be checked against. Faces of nearly the same energy can have very different barriers, and the search can miss a lower one. Between HfO₂, Hf₀.₅Zr₀.₅O₂ and ZrO₂ on one electrode, beyond the usual shift between those films, 30% of the barriers differed by over 0.25 eV (14% of their mean), and the worst by 2.5 eV, which can reverse the change on switching. So such a difference may come from the face that was found, and not from the film or electrode."], "members": [{"member": "Mo(110)", "note": "Its cell has 80 Å², with an electrode strained by up to 3%. The film is reconstructed at the face that the polarisation points towards, which can move a barrier by several tenths of an eV.", "r²SCAN+rVV10": 0.29, "PBEsol": 0.49, "LDA": 0.57, "RPBE": 0.28}, {"member": "Ti-ended TiN(111)", "note": "Its cell has 80 Å², with an electrode strained by up to 2%. The film is reconstructed at the face that the polarisation points towards, which can move a barrier by several tenths of an eV. It has doubts on carriers that may spill into the film in r²SCAN+rVV10 and a barrier that electrons in the film probably pin.", "r²SCAN+rVV10": 0.91, "PBEsol": 0.93, "LDA": 0.98, "RPBE": 0.84}, {"member": "W(110)", "note": "Its cell has 80 Å², with an electrode strained by up to 3%.", "r²SCAN+rVV10": 0.31, "PBEsol": 0.47, "LDA": 0.55, "RPBE": 0.23}], "agreement": {"margin": 0.05, "all methods": {"on_each_member's_sign": {"agree": 3, "disagree": 0}, "on_each_pair's_order": {"agree": 2, "disagree": 0, "too_close_to_tell": 1}}, "PBEsol against r²SCAN+rVV10": {"on_each_member's_sign": {"agree": 3, "disagree": 0}, "on_each_pair's_order": {"agree": 2, "disagree": 0, "too_close_to_tell": 1}, "mean_difference": 0.127, "mean_absolute_difference_as_percent_of_the_mean_size": 25.2, "mean_absolute_difference_in_changes_between_members_as_percent_of_their_mean_size": 29.0}, "LDA against r²SCAN+rVV10": {"on_each_member's_sign": {"agree": 3, "disagree": 0}, "on_each_pair's_order": {"agree": 2, "disagree": 0, "too_close_to_tell": 1}, "mean_difference": 0.197, "mean_absolute_difference_as_percent_of_the_mean_size": 39.1, "mean_absolute_difference_in_changes_between_members_as_percent_of_their_mean_size": 33.9}, "RPBE against r²SCAN+rVV10": {"on_each_member's_sign": {"agree": 3, "disagree": 0}, "on_each_pair's_order": {"agree": 2, "disagree": 0, "too_close_to_tell": 1}, "mean_difference": -0.0533, "mean_absolute_difference_as_percent_of_the_mean_size": 10.6, "mean_absolute_difference_in_changes_between_members_as_percent_of_their_mean_size": 11.3}}}]}